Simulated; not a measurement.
{"formula": "Li4MnPu3Se8", "space_group": "R-3m", "property": "electric field gradients and quadrupole couplings", "method": {"name": "r²SCAN", "program": "dft", "known_error": "In our tests on 74 crystals, none a known magnet or with a U, 83 quadrupole couplings lay typically 10% from the measured ones, but small ones can be far off, and in four salts with nearly degenerate d orbitals Fe's Mössbauer splittings were mostly 1.6 to 3 times too large."}, "notes": ["The gradients are for atoms at rest. Vzz is the tensor's principal value of largest size. A coupling is the size of eQVzz/h, for the isotope's tabulated quadrupole moment Q (Stone, IAEA, INDC(NDS)-0833, 2021). A site's number counts its element's sites in the structure's order.", "Spin–orbit coupling is left out, which can move the gradients at and beside Pu. In our tests it moved some heavy elements' by next to nothing, and Bi's in Bi₂Se₃ by over half.", "The gradients are those of the magnetic state, whose order, uneven filling of the orbitals or slight distortion can give a site a gradient or an asymmetry that the structure's symmetry forbids. Where it makes a site's atoms differ, the largest is given. An NQR line leaves out the hyperfine field of that order, which would split it.", "The remaining notes are on the crystal's structure and ground state.", "A partly filled 5f shell has several states in r²SCAN, and a calculation can end in one that is up to 0.1 eV per atom above the lowest, with another gap and another ranking of the magnetic orders.", "Without a U, r²SCAN can turn an insulating sulfide or selenide with moments into a metal, as r²SCAN did GaV₄S₈ in our tests, though most such metals had no gap in HSE06 either.", "r²SCAN can give a metal moments that are too large, or that the real one lacks, and can choose the wrong order."], "caution": "Some of these results are doubtful; see the notes after them.", "structure": {"cell": {"a": 8.146, "c": 19.332}, "sites": [["Li", "3a", 0, 0, 0], ["Li", "9e", 0.5, 0, 0], ["Mn", "3b", 0, 0, 0.5], ["Pu", "9d", 0.5, 0, 0.5], ["Se", "6c", 0, 0, 0.2534], ["Se", "18h", 0.161, 0.839, 0.5823]], "relaxed_in": "r²SCAN", "starting_structure": "a calculated one from the Alexandria database"}, "values": {"sites": {"Li1": {"Vzz_1e21_V_per_m2": 0.01}, "Li2": {"Vzz_1e21_V_per_m2": 0.02}, "Mn": {"Vzz_1e21_V_per_m2": 0.18, "asymmetry": 0.0, "Vzz_axis": "along c", "isotope": "55Mn", "quadrupole_coupling_size_MHz": 1.46, "highest_NQR_line_MHz": 0.439}, "Pu": {"Vzz_1e21_V_per_m2": null}, "Se1": {"Vzz_1e21_V_per_m2": -1.88, "asymmetry": 0.0}, "Se2": {"Vzz_1e21_V_per_m2": 5.34, "asymmetry": 0.0}}}, "ground_state": {"method": "r²SCAN", "program": "dft", "energy_above_hull_meV_per_atom": 7, "magnetic_order": "ferromagnetic", "kind_of_order_is_decided_in_this_method": false}, "notes_on_the_results": {"notes": ["In 10²¹ V/m², Vzz comes out as −10.6 (asymmetry 0.36) at Pu. That isn't given as a value, since the f shell may be partly filled, and this calculation can't be relied on for which of its orbitals are filled.", "By Löwdin's projections, Mn's d orbitals hold 5.31 electrons, and dxy + dx²−y² − (dxz + dyz)/2 − dz² is +0.02, with z along the axis of Vzz. These counts move charge from anions to cations, so they compare only between sites with like neighbours, and to about 0.03 electron. A positive imbalance makes Vzz more positive, but uneven p orbitals, which aren't counted, often outweigh it.", "At Li1, Li2, Se1 and Se2, a coarser mesh of k-points may change the gradient by up to a quarter, or by 0.04 × 10²¹ V/m² where it is small.", "At Li1 the asymmetry comes out as 0.00, and 7Li's coupling and highest NQR line as 0.0095 and 0.0047 MHz. Only Vzz is given as a value, and it shows only that the gradient is near zero, since in a metal so small a one may be mostly the k-mesh's noise.", "At Li2 the asymmetry comes out as 0.60, and 7Li's coupling and highest NQR line as 0.016 and 0.008 MHz. Only Vzz is given as a value, and it shows only that the gradient is near zero, since in a metal so small a one may be mostly the k-mesh's noise.", "The remaining notes are on the crystal's structure and ground state.", "The ground state's moments on plutonium are the spins alone, without the orbital moments that spin–orbit coupling brings. The real moments on plutonium, and their order, may be quite different, or they may vanish.", "The magnetic order is undecided, since the lowest states are too close to rank with confidence.", "The ground state's Fermi level lies less than 0.1 eV below a gap of about 0.3 eV, with 1 hole between them for every 16 atoms. r²SCAN puts the filled 5f levels of plutonium too high and the empty ones too low, which can close a gap, and then makes its magnetic order unreliable.", "Spin–orbit coupling takes the ground state's density of states at the Fermi level from 0.53 to 0.31 per eV per atom. So large a change may come from a sharp peak, and is then unreliable."]}, "run_times": {"this_property": ["r²SCAN single point with electric field gradients, 2 runs (16 atoms, spin-polarised): 75 s (7×7×7 k-mesh) and 24 min (8×8×8 k-mesh) on 16 vCPUs.", "r²SCAN single point (16 atoms, 676 k-points, spin-polarised): 6.9 min on 16 vCPUs (Intel Xeon).", "Together these used 8.7 vCPU-hours."]}}